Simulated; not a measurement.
{"formula": "PtHg2", "space_group": "P4/mmm", "property": "optical response and colour of a metal", "method": {"name": "r²SCAN", "program": "dft", "known_error": "In our tests on 21 metals, its reflectance near 633 nm missed the measured one by 4 percentage points in the median, but by 19 to 28 in copper, TiN and AuAl₂, and in an earlier test by 38 in VN."}, "notes": ["The spectrum is that of independent particles, without local fields or spin–orbit coupling. The free electrons' damping isn't calculated, but taken as 0.1 eV. The transitions between bands are smeared by 0.1 eV, and their lifetimes, which would smooth peaks and dips, are left out.", "A reflectance is a flat surface's at normal incidence, and the colour is that of its mirror reflection in daylight. They and ε are means over polarisations. The film is free-standing and has that mean ε, and the sunlight is AM1.5G. The sphere is far smaller than the wavelength, and a value for a range is a mean over photon energy. The dip is the lowest clear local minimum from 390 to 750 nm, and its place is only rough.", "The lowest plasmon is taken as the first energy at which ε₁ rises through zero with an ε₂ under 2, or under 5 if that zero is sharp."], "values": {"unscreened_plasma_energy_of_free_electrons_eV": 6.47, "least_unscreened_plasma_energy_over_polarisations_eV": 5.57, "polarisation_of_plasmon_and_onset": "across c", "lowest_plasmon_eV": null, "interband_onset_eV": null, "reflectance_percent": {"450 nm": 42, "550 nm": 49, "633 nm": 55, "650 nm": 57}, "permittivity_at_633_nm": {"ε1": -3.5, "ε2": 10}, "dip_in_reflectance": {"wavelength_nm": 400, "reflectance_percent": 35}, "interband_ε2": {"0.5 eV": 12, "0.75 eV": 18, "1 eV": 9.0, "1.25 eV": 5.3, "1.5 eV": 8.3, "2 eV": 9.4, "3 eV": 8.5, "5 eV": 6.8}, "plasmonic_quality_−ε1/ε2_at_633_nm": 0.35, "colour_CIELAB": {"L*": 76, "a*": 0, "b*": 8, "C*": 8}, "sunlight_absorbed_by_an_opaque_piece_percent": 37, "daylight_through_a_10_nm_film_percent": 42, "width_of_hyperbolic_range_eV": 0.14, "absorption_of_a_small_sphere_in_water_um2_per_um3": {"400 to 700 nm": 29, "700 to 1350 nm": 6.7}, "mean_interband_ε2_from_800_to_2500_nm": 11}, "structure": {"cell": {"a": 4.766, "c": 2.951}, "sites": [["Pt", "1a", 0, 0, 0], ["Hg", "2e", 0, 0.5, 0.5]], "relaxed_in": "r²SCAN", "starting_structure": "a measured one from the Crystallography Open Database"}, "ground_state": {"method": "r²SCAN", "program": "dft", "energy_above_hull_meV_per_atom": 19, "magnetic_order": "none"}, "notes_on_the_results": {"notes": ["The free electrons' plasma energy is 6.47 eV (6.9 across c and 5.6 along c). The plasmon is given for light polarised across c, where the crystal conducts best. That polarisation's ε₁ first rises through zero at 3.01 eV, but with an ε₂ of 4.8 that is too damped to count as a plasmon. With such a loss a zero counts only if its width is under a fifth of its energy, and this one's width is 1.62 eV. That polarisation has no plasmon up to 24 eV.", "Up to 8 eV, the mean ε₂ of the transitions between bands has local peaks of 18 at 0.7 eV, 12 at 1.7 eV and 9.9 at 3.2 eV. For light polarised across c, the ε₂ of the transitions between bands is already over 1 at 0.3 eV, the lowest energy that is looked at, so no onset is given.", "At 633 nm, by axis, ε is −6.2 + 7.9i across c and 1.9 + 15i along c. Depending on the polarisation, it reflects 60% across c and 46% along c, a contrast of 14 points.", "Between 0.5 and 5 eV, a small sphere of it in water absorbs with its most prominent peak at 2.75 eV, where its cross-section for each volume is 41 μm² per μm³ and ε is −2.0 + 5.0i for the polarisation that absorbs most. By 5 eV that cross-section has risen further, to 57. The sphere's plasmon needs ε₁ near −3.5 and a small ε₂.", "From 1.31 eV to 1.45 eV the crystal is hyperbolic: ε₁ is negative for one polarisation and positive for another, and in both larger in size than ε₂. The loss matters least at 1.36 eV, where ε is −20 + 7.1i across c and 9.3 + 8.1i along c. Its lower end is set by the positive ε₁, and just beyond it ε is 6.3 + 6.6i along c. Its upper end is set by the positive ε₁, and just beyond it ε is 13 + 13i along c."]}, "run_times": {"this_property": ["r²SCAN single point with independent-particle optics (3 atoms, 882 k-points, 25 empty bands): 3.0 min on 4 vCPUs (AMD EPYC)."]}}